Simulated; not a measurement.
{"formula": "BaSrTcO4", "space_group": "I4mm", "property": "magnetic ground state among collinear orders", "method": {"name": "r²SCAN", "program": "dft", "known_error": "On insulators without a U in our tests, it told rightly whether a magnet has a net moment or is an antiferromagnet in 124 of 135, missed measured ordered moments by 0.4 μB on average, and gave an order to 9 of 22 that really have none. Its competing phases and elements may have used any of our builds. Put on one zero, their energies agreed within 0.13 meV per atom in nine of ten, but about one magnetic run in fifty ended in another state."}, "notes": ["The moments are spins alone, and a site's is that within a sphere whose radius is about 0.4 of its atom's shortest bond. That holds only a third to three quarters of a 4d or 5d ion's spin.", "A label such as O1 counts that element's sites, in the structure's order."], "caution": "Some of these results are doubtful; see the notes after them.", "structure": {"cell": {"a": 3.978, "c": 13.055}, "sites": [["Ba", "2a", 0, 0, 0], ["Sr", "2a", 0, 0, 0.2912], ["Tc", "2a", 0, 0, 0.6494], ["O", "2a", 0, 0, 0.4892], ["O", "2a", 0, 0, 0.8042], ["O", "4b", 0, 0.5, 0.153]], "relaxed_in": "r²SCAN", "starting_structure": "a calculated one from the Alexandria database"}, "values": {"magnetic_order": "antiferromagnetic", "kind_of_order_is_decided_in_this_method": true, "net_moment_μB_per_formula_unit": 0.0, "site_moments_μB": {"Tc": [1.51, -1.51], "O1": [0.07, -0.07], "O2": [0.05, -0.05]}, "list_of_orders": [{"order": "the ground state's order (spins opposed in all of the Tc–Tc pairs at 4.01 Å and half at 7.07 Å)", "energy_meV_per_magnetic_atom": -269}, {"order": "spins opposed in half of the Tc–Tc pairs at 4.01 Å and half at 7.07 Å", "energy_meV_per_magnetic_atom": -145}, {"order": "spins opposed in none of the Tc–Tc pairs at 4.01 Å and all at 7.07 Å", "energy_meV_per_magnetic_atom": -1.9}, {"order": "parallel spins", "energy_meV_per_magnetic_atom": 0}]}, "ground_state": {"method": "r²SCAN", "program": "dft", "energy_above_hull_meV_per_atom": 13}, "notes_on_the_results": {"notes": ["By their coarse meshes of k-points, the list's energies can be several meV off.", "Spins are opposed in all of the Tc–Tc pairs at 3.98 Å and in none at 5.63 Å. The spins form alternating (110) layers, 2.8 Å apart. The pairs that O bridges at over 140° are Tc–O–Tc at 3.98 Å (177°), all opposed.", "This is the lowest state found from five collinear starts. The list's distances and energies, per Tc, are from rougher runs with fewer k-points, on the structure relaxed from parallel spins. With the two compared states relaxed and with the full k-points, this state lies 283 meV per Tc below parallel spins. The list leaves out the state without moments, which lies at +577. In the list, the states at −1.9 and 0 are metals.", "Without a U, the gap in r²SCAN of a compound with moments on an open d shell can be several times too narrow."]}}